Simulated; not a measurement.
{"formula": "Mg2Ge", "space_group": "Fm-3m", "property": "an insulator's quasiparticle gap, as photoemission measures it", "method": {"name": "a repeat of G₀W₀, starting from the crystal as relaxed in r²SCAN", "program": "VASP 6.6.1", "settings": {"start": "r²SCAN"}, "as_run": ["G₀W₀ was repeated only on a coarser k-mesh and with the smaller bases, with no estimate of the repeat's own error. The corrections for finer meshes and for the largest basis are our DFT code's in both results, and are unchecked."], "by_quantity": ["band gap, least direct gap: G₀W₀ from r²SCAN"], "the_first_calculation_in_general": "One step of many-body perturbation theory corrects a starting functional's band edges for screened exchange and correlation. Excitons, phonons and spin–orbit coupling, which usually lower absorption edges, are left out. Started from r²SCAN it averaged 0.1 eV above 24 simple solids' measured gaps, and started from HSE06 0.3, scattering by 0.2. From r²SCAN, shallow filled d levels left gaps too narrow, by 1.4 eV in CuCl and 0.5 in ZnO, probably partly because our basis is incomplete. Our DFT code calculates the quasiparticle levels. Our own scripts extrapolate them in plane waves and k-points, interpolate the corrections onto the crystal's denser bands, and for heavy atoms may estimate spin–orbit coupling from its effect in r²SCAN."}, "notes": ["VASP repeated G₀W₀ from r²SCAN on the ground state's structure, with its own PAW files, on 64 k-points. VASP also repeated the runs that extrapolate the basis, up to a cutoff of 400 eV in the screening, on a coarse mesh. The corrections for finer meshes and higher cutoffs are our DFT code's."], "caution": "Some of these results are doubtful; see the notes after them.", "values": {"band_gap_by_G₀W₀_from_r²SCAN_in_eV": 0.77, "least_direct_gap_by_G₀W₀_from_r²SCAN_in_eV": 1.99, "excess_of_the_least_direct_gap_over_the_band_gap_by_G₀W₀_from_r²SCAN_in_eV": 1.22}, "structure": {"cell": {"a": 6.367}, "sites": [["Mg", "8c", 0.25, 0.25, 0.25], ["Ge", "4a", 0, 0, 0]], "relaxed_in": "r²SCAN", "starting_structure": "a measured one from the Crystallography Open Database"}, "notes_on_the_results": {"notes": ["Band gap by G₀W₀: 0.77 eV with VASP's runs in place of those of our DFT code, against 0.76 from our DFT code alone. The least direct gap is 1.99 eV, against 1.92.", "G₀W₀ was repeated only on a coarser k-mesh and with the smaller bases, with no estimate of the repeat's own error. The corrections for finer meshes and for the largest basis are our DFT code's in both results, and are unchecked."]}, "run_times": {"this_calculation": ["VASP, G₀W₀@r²SCAN quasiparticle energies with their ground state, 4 runs (3 atoms): from 39 s (2×2×2 k-mesh, 160 bands, 100 eV screening cutoff) to 7.5 min (2×2×2 k-mesh, 1,200 bands, 400 eV screening cutoff) on 16 vCPUs, summing to 12 min."]}}